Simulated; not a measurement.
{"formula": "ZnF2", "space_group": "P4_2/mnm", "property": "relaxed structure and ground state", "method": {"name": "optB86b-vdW", "program": "VASP 6.6.1", "in_general": "The crystal is relaxed with density functional theory in VASP, a plane-wave PAW code, using optB86b-vdW, a nonlocal van der Waals functional, with spin. DFT starts from a learned potential's guess (PET-MAD or PET-OMat) where that lies near the starting structure, and from the starting structure too where the guess goes far. A few collinear magnetic orders are tried wherever a moment survives, and the relaxation keeps the starting symmetry unless such an order lowers it. All this is at 0 K, for perfectly ordered crystals, without zero-point energy, spin–orbit coupling or a Hubbard U. VASP gives the energies, forces and stresses, and our own optimiser moves the atoms and the cell, with the stress corrected for the finite cutoff."}, "values": {"volume_Å3_per_atom": 11.81, "density_g_per_cm3": 4.84, "formation_energy_eV_per_atom": -2.409, "band_gap_eV": 3.54, "least_direct_gap_eV": 3.54, "magnetic_order": "none"}, "structure": {"cell": {"a": 4.739, "c": 3.157}, "sites": [["Zn", "2a", 0, 0, 0], ["F", "4f", 0.3035, 0.3035, 0]], "relaxed_in": "optB86b-vdW", "starting_structure": "a measured one from the Crystallography Open Database", "before_relaxation": {"space_group": "P4_2/mnm", "cell": {"a": 4.704, "c": 3.134}, "sites": [["Zn", "2a", 0, 0, 0], ["F", "4f", 0.3035, 0.3035, 0]]}}, "measured": ["Measured at 293 K: a = 4.704 Å and c = 3.134 Å (O'Toole and Streltsov, Acta Crystallographica B, 2001; COD 2103615). The relaxed volume is 2.2% larger. In the measured cell, the relaxed fractional coordinates put every atom within 0.01 Å of its measured place."], "notes_on_the_results": {"notes": ["Relaxed ZnF₂: space group P4_2/mnm, 6 atoms in the primitive cell, 11.81 Å³ per atom, 4.84 g/cm³", "Neighbours: Zn has 6 F (2 at 2.03 and 4 at 2.06 Å) [ZnF₆ octahedron, angles 80 to 100°]. F has 3 Zn (1 at 2.03 and 2 at 2.06 Å). The shortest Zn–Zn distance is 3.16 Å.", "Formation energy: −2.409 eV per atom, from hcp Zn (space group P6_3/mmc) and F₂ molecules.", "Magnetism: no moments survive from a start with parallel spins.", "Band gap (optB86b-vdW): 3.54 eV, direct, at Γ."]}, "run_times": {"this_calculation": ["VASP, optB86b-vdW single point, 2 runs (6 atoms): 21 s (72 k-points, spin-polarised, light settings) and 30 s (300 k-points) on 16 vCPUs (AMD EPYC).", "The learned potential PET-OMat, finite-difference Hessian to precondition DFT's relaxation (6 atoms): 8 s on 4 vCPUs (AMD EPYC).", "VASP, optB86b-vdW relaxation (6 atoms, 72 k-points, 3 steps): 26 s on 16 vCPUs (AMD EPYC).", "VASP, optB86b-vdW single point with band energies (6 atoms, 175 k-points, bands at 110 k-points): 37 s on 16 vCPUs (AMD EPYC).", "Together these used 31 vCPU-minutes."]}}